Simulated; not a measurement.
{"formula": "Sr2Zn5Ga", "space_group": "Cmcm", "property": "Bader charges", "method": {"name": "r²SCAN, with Bader's analysis of the density", "program": "our DFT code", "known_error": "In our tests on over 100 crystals, our DFT code's and VASP's mean charges of an element differed by 0.01 e in the median, and by about 0.3 e at most, in perchlorates, where our DFT code's match a calculation with all the electrons."}, "notes": ["Sites are numbered by element in the order of the structure's list, and are given only where an element's atoms differ by 0.05 e or more.", "A Bader charge is not an oxidation state: in a salt it's usually smaller, and in an alloy it also counts how the atoms share the space.", "Our own script averages the atoms' charges, and gives any maximum of the density on a bond between two like atoms of a non-metal or metalloid to those atoms.", "Electrons between the atoms, as in an electride, count as an atom's unless the density has a maximum there."], "structure": {"cell": {"a": 4.543, "b": 16.614, "c": 9.126}, "sites": [["Sr", "4a", 0, 0, 0], ["Sr", "4c", 0, 0.2063, 0.25], ["Zn", "4c", 0, 0.4049, 0.25], ["Zn", "8f", 0, 0.1821, 0.6097], ["Zn", "8f", 0, 0.3485, 0.5151], ["Ga", "4c", 0, 0.5628, 0.25]], "relaxed_in": "r²SCAN", "starting_structure": "a calculated one from the Alexandria database"}, "values": {"mean_charges_e": {"Sr": 1.34, "Zn": -0.37, "Ga": -0.83}, "charges_of_unlike_sites_e": {"Zn1": -0.23, "Zn2": -0.39, "Zn3": -0.42}, "mean_basin_volumes_Å3": {"Sr": 19.3, "Zn": 20.8, "Ga": 29.7}}, "ground_state": {"method": "r²SCAN", "program": "our DFT code", "energy_above_hull_meV_per_atom": 44, "magnetic_order": "none"}, "run_times": {"this_property": ["Our DFT code, r²SCAN single point with Bader charges (16 atoms, 270 k-points): 27 s on 16 vCPUs (AMD EPYC)."]}}